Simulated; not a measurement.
{"formula": "IrP3O9", "space_group": "P-1", "property": "dielectric response", "method": {"name": "r²SCAN perturbation theory, at 0 K", "program": "dft", "known_error": "In our tests against measurements, in r²SCAN, electronic permittivities under 5, in transition metals' compounds, were typically 10% off (4 crystals), and static ones under 20 were 4% off (85, mostly measured at room temperature)."}, "notes": ["The indices and the reflectance, at normal incidence, hold well below the gap and above the vibrations, and the polarisability is by Clausius and Mossotti's relation. A single permittivity is a mean over directions, and the single index and the reflectance follow from the mean electronic permittivity. The principal indices are listed lowest first, and the birefringence is their spread.", "Tensors have x along a and y in the plane of a and b, and a Born tensor is that of the atom at its site's listed position, with a row for each direction of the field. An element's sites are numbered in the structure's order.", "The listed frequencies are harmonic, at Γ and transverse, with each degenerate set given once. Stability away from Γ wasn't calculated.", "The values leave out spin–orbit coupling.", "The remaining notes are on the crystal's structure and ground state.", "In our tests on compounds of Rh, Ir, Pd, Pt or Au with oxygen or a halogen, the gap in r²SCAN was typically 30 to 50% narrower than HSE06's, which may itself be too wide.", "With spin–orbit coupling a gap in r²SCAN is usually too narrow, so it needn't be nearer the real one than the gap without."], "structure": {"cell": {"a": 5.012, "b": 7.053, "c": 10.382, "alpha": 98.48, "beta": 92.13, "gamma": 92.15}, "sites": [["Ir", "1a", 0, 0, 0], ["Ir", "1g", 0, 0.5, 0.5], ["P", "2i", 0.2363, 0.3076, 0.2303], ["P", "2i", 0.4767, 0.0478, 0.8202], ["P", "2i", 0.4997, 0.3349, 0.6411], ["O", "2i", 0.0858, 0.2925, 0.3505], ["O", "2i", 0.0904, 0.2688, 0.1003], ["O", "2i", 0.1873, 0.0789, 0.8429], ["O", "2i", 0.2042, 0.3538, 0.6254], ["O", "2i", 0.3297, 0.8779, 0.0689], ["O", "2i", 0.3385, 0.6613, 0.4769], ["O", "2i", 0.3807, 0.5133, 0.2387], ["O", "2i", 0.452, 0.8608, 0.3062], ["O", "2i", 0.485, 0.1721, 0.2305]], "relaxed_in": "r²SCAN", "starting_structure": "a calculated one from the Materials Project"}, "values": {"static_permittivity": 4.52, "electronic_permittivity": 2.78, "ionic_permittivity": 1.75, "refractive_index": 1.67, "principal_refractive_indices": [1.59, 1.685, 1.722], "birefringence": 0.132, "reflectance_below_the_gap": 0.063, "electronic_polarisability_Å3_per_formula_unit": 16.1, "static_permittivity_tensor": [[4.51, 0, -0.03], [0, 4.58, 0.03], [-0.03, 0.03, 4.49]], "electronic_permittivity_tensor": [[2.96, 0, -0.02], [0, 2.53, 0.04], [-0.02, 0.04, 2.84]], "born_charges_e": [{"site": "Ir1", "mean": 2.53, "tensor": [[2.9, 0.28, -0.12], [0.13, 1.91, 0.14], [0.31, 0.44, 2.79]]}, {"site": "Ir2", "mean": 2.64, "tensor": [[3.25, -0.27, -0.18], [-0.21, 1.85, 0.13], [-0.47, -0.03, 2.81]]}, {"site": "P1", "mean": 3.79, "tensor": [[3.52, 0.2, -0.05], [-0.28, 3.43, 1.41], [-0.23, 0.69, 4.42]]}, {"site": "P2", "mean": 3.97, "tensor": [[4.19, -0.51, 0.51], [0.28, 3.73, -1.1], [-0.61, 0.2, 3.99]]}, {"site": "P3", "mean": 4.02, "tensor": [[4.18, 0.45, -0.34], [-0.15, 4.18, -0.3], [0.61, -1.0, 3.71]]}, {"site": "O1", "mean": -1.49, "tensor": [[-1.14, 0.07, 0.75], [0.31, -0.9, -0.87], [0.85, -0.43, -2.44]]}, {"site": "O2", "mean": -1.44, "tensor": [[-0.93, -0.27, -0.52], [-0.27, -1.22, -0.99], [-0.53, -0.81, -2.17]]}, {"site": "O3", "mean": -1.5, "tensor": [[-2.32, -0.16, 0.62], [-0.34, -0.81, 0.43], [0.9, 0.2, -1.38]]}, {"site": "O4", "mean": -1.52, "tensor": [[-2.38, 0.46, -0.41], [0.58, -1.05, 0.38], [-0.83, 0.51, -1.13]]}, {"site": "O5", "mean": -1.47, "tensor": [[-2.08, 0.24, -1.02], [0.21, -0.79, 0.31], [-0.72, 0.04, -1.54]]}, {"site": "O6", "mean": -1.47, "tensor": [[-2.03, -0.63, 0.82], [-0.44, -0.98, 0.31], [0.58, 0.39, -1.41]]}, {"site": "O7", "mean": -1.74, "tensor": [[-1.3, -0.85, -0.34], [-0.75, -2.35, -0.85], [-0.39, -0.73, -1.57]]}, {"site": "O8", "mean": -2.02, "tensor": [[-1.14, 0.05, 0.03], [-0.04, -2.81, 1.62], [0.11, 1.48, -2.1]]}, {"site": "O9", "mean": -1.72, "tensor": [[-1.66, 0.95, 0.1], [0.94, -2.31, -0.48], [0.35, -0.74, -1.19]]}], "infrared_active_frequencies_cm-1": [93, 116, 120, 163, 172, 178, 187, 203, 233, 253, 269, 299, 322, 343, 351, 379, 391, 403, 445, 461, 496, 527, 544, 560, 580, 587, 624, 688, 752, 776, 920, 1028, 1040, 1081, 1089, 1141, 1165, 1171, 1185], "permittivity_that_each_adds": [0.03, 0.01, 0.02, 0.0, 0.0, 0.01, 0.01, 0.01, 0.02, 0.01, 0.02, 0.08, 0.07, 0.03, 0.03, 0.01, 0.03, 0.0, 0.02, 0.18, 0.01, 0.02, 0.06, 0.07, 0.12, 0.09, 0.01, 0.01, 0.02, 0.01, 0.22, 0.09, 0.15, 0.0, 0.0, 0.01, 0.01, 0.15, 0.08], "other_optical_frequencies_cm-1": [68, 102, 114, 137, 160, 179, 218, 261, 271, 288, 307, 333, 366, 371, 394, 430, 460, 497, 517, 540, 553, 563, 601, 615, 689, 756, 786, 920, 1050, 1091, 1097, 1123, 1159, 1214, 1218, 1284], "highest_polar_longitudinal_frequency_cm-1": 1274}, "ground_state": {"method": "r²SCAN", "program": "dft", "energy_above_hull_meV_per_atom": 0, "magnetic_order": "none"}, "notes_on_the_results": {"notes": ["Of the 1.75 that the ions add to the mean permittivity, 0.22 comes from the vibration at 920 cm⁻¹ (kinetic energy 85% O and 15% P), 0.18 from that at 461 cm⁻¹ (61% O and 36% P) and 0.15 from that at 1040 cm⁻¹ (71% O and 29% P). The polar vibrations' mean frequency, weighted by what each adds and taken over inverse squares, is 488 cm⁻¹. That leaves out those under 178 cm⁻¹, which together add only 0.08.", "The lowest optical vibration's kinetic energy is 71% O and 29% P, and the highest one's 57% O and 43% P.", "The structure's symmetry forbids piezoelectricity."]}, "run_times": {"this_property": ["r²SCAN DFPT Γ-point phonons, permittivity and Born charges with their ground state (26 atoms, 48 k-points, further k-points of its own for the field's response): 98 s on 16 vCPUs (AMD EPYC)."]}}